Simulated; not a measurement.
{"formula": "Ba2InO3F", "space_group": "P4/nmm", "property": "point defect", "of": {"defect": "S on F's site"}, "method": {"name": "r²SCAN supercell at one k-point, searched from several starting structures in PBEsol, corrected for its size, and set against HSE06's band edges", "program": "VASP 6.6.1, with our DFT code for the band edges and the permittivity, and pydefect 0.10.1 for the correction", "known_error": "Twenty-four acceptors' levels were 0.26 eV from measured ones on average, and mostly too deep, and localised holes were up to 0.8 eV too deep; formation energies were 0.5 eV off for Schottky and Frenkel pairs, nearly all in halides, and a like calculation of neutral oxygen vacancies was 0.8 eV off."}, "notes": ["Charges from +1 to −1 were calculated, in a supercell of 112 atoms whose images lie 11.8 Å apart. There, at one mean-value k-point, away from Γ, VASP relaxed ten defect structures with PBEsol, and then, with r²SCAN, the best at each charge that the defect held. A relaxation stops, often at its first step in the second functional, once it is predicted to gain under 4 meV more in the first or 8 meV in the second, and that gain is counted. One that runs out of steps may have up to 50 meV left. The size correction (after Kumagai and Oba) uses a static permittivity of 15 to 23 by axis.", "The remaining notes are on the crystal's structure and ground state.", "The gap in r²SCAN is typically 20 to 30% too narrow, by our tests."], "caution": "Some of these results are doubtful; see the notes after them.", "values": {"host_band_gap_eV": 3.62, "stable_charges": [0, -1], "further_charges_may_be_stable": true, "transition_levels": [{"charges": "0/-1", "above_valence_band_eV": 0.63, "below_conduction_band_eV": 2.99, "kind": "hole localised at the defect"}], "formation_energy_with_fermi_level_at_valence_band_top_eV": {"0": 2.01, "-1": 2.64}, "formation_energy_with_fermi_level_in_mid_gap_eV": 0.83, "growth_for_these_energies": {"favours_the_defect": "most", "chemical_potentials_from_elements_at_0_K_eV": {"S": -1.64, "F": -4.81}, "in_equilibrium_with": ["solid Ba₃In₂O₆ from the Materials Project", "solid BaS from the Materials Project", "solid BaIn₂O₄ from OQMD", "solid BaSO₄ from the Materials Project"]}, "unpaired_electrons": {"0": 1, "-1": 0}, "capture_of_a_carrier": {"charge_before": 0, "captures": "electron", "zero_phonon_line_eV": 2.99, "relaxation_energy_eV": 0.95, "mean_phonon_energy_meV": 41, "huang_rhys_factor": 23.1, "classical_barrier_to_nonradiative_capture_eV": 1.11, "emission_peak_if_radiative_eV": 2.04, "emission_width_at_300_K_eV": 0.57}}, "structure": {"origin_choice": 2, "cell": {"a": 4.178, "c": 13.923}, "sites": [["Ba", "2c", 0.25, 0.25, 0.1021], ["Ba", "2c", 0.25, 0.25, 0.3801], ["In", "2c", 0.25, 0.25, 0.7663], ["O", "2c", 0.25, 0.25, 0.9179], ["O", "4f", 0.75, 0.25, 0.2591], ["F", "2c", 0.25, 0.25, 0.5743]], "relaxed_in": "r²SCAN", "starting_structure": "a calculated one from the Materials Project"}, "ground_state": {"method": "r²SCAN", "program": "our DFT code", "energy_above_hull_meV_per_atom": 0, "magnetic_order": "none"}, "notes_on_the_results": {"notes": ["Aligned by the mean electrostatic potential, HSE06's valence-band top lies 0.61 eV below r²SCAN's, and its conduction-band bottom 0.21 eV above r²SCAN's, whose gap is 2.80 eV with the supercell's settings. Unless it is said below, a deep level stays put while those edges move, so its depth changes by that edge's shift.", "At the level (0/−1) the hole is localised on and around one S (one with 5 Ba and 1 In neighbours). Its energy is taken from the orbital that it empties, in the distorted cell with that orbital filled, since r²SCAN would spread it out, and moves with the valence-band top from r²SCAN to HSE06. It isn't known whether the defect can turn positive, since no starting structure put a second hole into the first one's distortion.", "At a charge of −1, it has 1 In at 2.62 Å, 5 Ba at 2.88 to 3.08 Å and 4 O at 3.26 Å, where F had 1 In at 2.67 Å, 5 Ba at 2.70 to 3.02 Å and 4 O at 3.12 Å. At a charge of 0 the defect has the localised hole. 42% of its orbital is on one S, with 29% on one O nearby. The S's bond to In, of 2.62 Å, lengthens by 0.05 Å, and its 5 bonds to Ba, of 2.88 to 3.08 Å, change by between −0.03 and +0.11 Å.", "At a charge of 0 the defect can capture an electron from the conduction-band bottom, which frees 2.99 eV. The atoms then move, by 3.8 amu^½ Å in mass-weighted distance, and give 0.95 eV to phonons, so the emission peaks at 2.04 eV. Of that relaxation, 0.33 eV is the correction for the cell's size, mostly for the ions' polarisation beyond it. The motion and its forces are only those within the cell. By the forces that set off that motion, the phonons' mean energy is 41 meV, and so the Huang–Rhys factor is 23. That makes the band 0.46 eV wide at half its height in the cold, and 0.57 eV at 300 K. The two states' parabolas cross 1.1 eV up, which is the classical barrier to capture without light. Any error in HSE06's gap passes into these energies. Stiff modes rule the phonons' mean energy, so the Huang–Rhys factor is a lower bound. In our tests in GaN, this method's emission peaks were 0.15 to 0.9 eV too low.", "With the Fermi level at the valence-band top, the formation energy is 3.38 eV at a charge of +1. By these runs that charge is never stable, and in a larger cell the defect may not keep it.", "F₂ and O₂ are taken as no richer than at 1000 K and 1 bar, and all else is at 0 K. With the Fermi level less than 0.98 eV below the conduction-band bottom its energy is below zero, so it would form until it had pushed the Fermi level back.", "Only the nearest neighbours are listed, so longer bonds may be left out. HSE06 often makes so wide a gap too narrow, by a few tenths of an eV or, in the widest, by over 2 eV, so levels may lie further from one edge or both than is given, and one just inside the true gap may be missed. The edges' error also passes into the formation energies of charged states, and of those with a shallow or localised carrier."]}, "run_times": {"this_property": ["Our DFT code, r²SCAN single point (14 atoms, 36 k-points): 6 s on 4 vCPUs (AMD EPYC).", "Our DFT code, HSE06 single point with band energies (14 atoms, 36 k-points, bands at 1 k-point): 43 s on 16 vCPUs (AMD EPYC).", "Our DFT code, r²SCAN single point with band energies (14 atoms, 147 k-points, bands at 4 k-points): 11 s on 4 vCPUs (AMD EPYC).", "Our DFT code, r²SCAN DFPT Γ-point phonons, permittivity and Born charges with their ground state (14 atoms, 36 k-points, further k-points of its own for the field's response): 23 s on 16 vCPUs (AMD EPYC).", "pydefect, finite-size charge corrections, 18 runs: 2 to 5 s each on 4 vCPUs (AMD EPYC), summing to 59 s.", "Its runs, timed or not, include those on the perfect crystal, and any on an element, but not those behind its hull of competing phases."]}}